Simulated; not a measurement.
{"material": "amorphous SiO₂/largely crystalline HfO₂ with an oxide layer of 50% Ba and 50% V", "family": "dipole layers between amorphous silica and largely crystalline hafnia", "design": {"dopant": "Ba", "codopant": "V", "share": 50}, "added_cations_1e14_per_cm2": {"Ba": 3.63, "V": 3.63}, "method": "Learned potentials made this structure. NEP89 quenched the two films, and PET-MAD relaxed them, and then, with every mass set to 25 u, melted the middle of the stack at 5000 K, held it at 3200 K for 4.5 ps, cooled it to 1400 K in 9 ps and then to 100 K, and relaxed it. r²SCAN at 500 eV (PAW, Γ point, dipole correction) then relaxed it for up to 12 steps, towards 0.12 eV/Å. Atoms tagged 0 stayed where the potentials put them, and those tagged 2 moved as one body. The undoped stacks' and crystalline oxides' values were calculated beforehand in the DFT code, with the same PAW files. A threshold shift is the vacuum step of a blank, which is the same stack with a layer of HfO₂, less this stack's.", "check_against_measurements": "This method missed its check: for six elements, differences between mean shifts were 0.32 V off, where 0.25 was allowed and predicting no change gives 0.44. That supports a large change's direction, and not its size. The other quantities are unchecked. No measured shift was compared for Ba. No measured shift was compared for V.", "limits": "There is no silicon channel, gate metal or fixed charge, and the layer was put at the interface by hand. The potentials have no explicit long-range electrostatics. PET-MAD's energies favour large dipoles more than r²SCAN's do, so it probably exaggerates differences between layers. The slab's free faces can set its gap. The melt's height is fixed by an assumed volume for each oxide, which the added thickness mostly repeats.", "note": "This is one small glass. Its step scatters from glass to glass by 0.6 to 1.2 V, depending on the layer, so only the mean of many is a prediction. A state's shares are as the DFT code divides it among the atoms, and another division would give other shares.", "zero_of_the_shifts": "The blank only adds HfO₂ to HfO₂, which should shift nothing, yet its vacuum step lies 0.26 ± 0.05 V from that of the stack with no layer, for an unknown cause. So the zero of these shifts is unsure by about that much, and those from the blank were mostly more negative than the measured ones.", "threshold_shift_of_all_cells_V": {"mean": -0.621, "standard_error": 0.083, "cells": 127, "mean_from_the_stack_with_no_layer": -0.362}, "r2SCAN": {"vacuum_step_hafnia_less_silica_eV": -0.992, "slab_gap_eV": 2.218, "highest_filled_state_shares": {"O": 0.94, "Si": 0.05, "Hf": 0.0, "V": 0.0, "Ba": 0.01}, "lowest_empty_state_shares": {"O": 0.27, "Si": 0.01, "Hf": 0.01, "V": 0.69, "Ba": 0.0}, "threshold_shift_V": -0.653, "largest_force_left_eV_per_angstrom": 0.116, "dopants": {"Ba": {"effective_coordination_number": 6.01, "oxygen_bond_angstrom": 2.74, "share_of_its_oxygens_on_Si": 0.45, "share_of_its_oxygens_on_Hf": 0.27}, "V": {"effective_coordination_number": 3.85, "oxygen_bond_angstrom": 1.715, "share_of_its_oxygens_on_Si": 0.35, "share_of_its_oxygens_on_Hf": 0.29}}, "Si_O_Si_bridges": 44, "oxygens_on_one_Si": 8, "O_O_bonds": 0}, "structure_from_the_learned_potentials": {"cell_angstrom": [10.5, 10.5, 30.0], "elements": "O O O O O O Si Si Si O O O Si O Si Si Si Si O O O O O Si O O O Si O O Si O O O Si O O O Si O O Si O O O O O Si Si O Si O O O O O Si O O Si O Si O Si Si Si O O Si O O O O Hf Hf O Hf Hf O O Hf O O O Hf O O O O O O O Hf O Hf O O O O O Hf Hf O O O Hf Hf Hf O Hf O Hf O O O Hf O Hf O O O O O Hf O O O O O Hf O O Hf O Hf O O O Hf O O Hf Hf O V O Ba O O O V O O V O O O V O Ba Ba O O Ba O O", "tags": "1100110000001101000110000111010110110110110000010000101110000101010101111222211212222121212221212122212221121111211212122121111222121111111122121111111111111111111111", "positions_angstrom": [[3.125, 4.171, 12.794], [2.833, 5.637, 10.665], [2.245, 6.961, 6.056], [9.739, 0.756, 5.27], [9.491, 0.681, 10.923], [7.142, 10.149, 10.169], [4.377, 3.445, 6.838], [8.325, 4.834, 6.618], [2.793, 5.748, 6.985], [3.972, 4.904, 6.206], [1.731, 2.239, 8.908], [9.006, 8.667, 5.598], [4.288, 0.14, 12.241], [4.16, 7.909, 10.608], [6.05, 4.673, 8.846], [7.966, 0.39, 11.426], [5.438, 9.182, 6.674], [8.047, 7.608, 6.395], [8.058, 1.578, 7.041], [3.612, 2.745, 10.697], [1.606, 0.977, 11.163], [2.16, 9.079, 7.807], [0.265, 2.458, 6.846], [9.608, 6.411, 8.629], [4.755, 3.789, 8.398], [7.049, 3.888, 9.857], [7.524, 7.114, 14.923], [0.387, 10.412, 11.174], [3.973, 8.956, 5.999], [8.5, 4.332, 11.974], [6.451, 1.424, 6.918], [7.346, 1.906, 11.619], [0.565, 0.394, 14.98], [10.213, 9.863, 7.477], [9.549, 5.583, 11.742], [1.197, 3.543, 11.059], [1.187, 9.284, 5.4], [5.453, 5.922, 9.68], [4.273, 3.121, 12.131], [9.506, 5.06, 7.731], [9.436, 6.048, 10.194], [1.968, 4.805, 11.71], [5.422, 9.258, 8.317], [1.712, 4.614, 7.457], [3.032, 2.526, 6.724], [6.487, 8.022, 6.268], [5.645, 2.652, 6.206], [3.896, 6.593, 9.821], [9.346, 2.083, 6.18], [3.34, 6.514, 8.297], [2.411, 8.58, 6.271], [6.914, 4.845, 7.465], [5.209, 9.63, 13.136], [8.411, 7.38, 8.004], [2.911, 9.979, 12.765], [0.293, 9.628, 12.574], [2.055, 2.327, 10.444], [0.404, 7.352, 8.4], [8.251, 6.157, 5.681], [1.647, 2.975, 7.479], [6.047, 0.08, 6.115], [0.533, 9.477, 14.148], [5.942, 1.275, 8.451], [7.199, 3.482, 11.41], [10.173, 9.781, 5.856], [5.732, 10.46, 9.401], [8.738, 3.546, 5.697], [4.671, 0.18, 10.634], [0.667, 8.96, 8.421], [5.732, 3.882, 12.125], [0.596, 9.379, 9.961], [0.047, 3.059, 16.056], [4.144, 7.238, 13.824], [2.081, 4.507, 23.198], [9.078, 4.5, 23.204], [0.33, 0.365, 22.906], [0.335, 7.09, 24.299], [7.281, 8.12, 20.574], [5.625, 9.492, 21.016], [7.332, 5.616, 22.919], [8.947, 0.161, 19.21], [7.332, 0.366, 22.913], [5.584, 5.946, 24.73], [0.314, 3.087, 22.715], [3.831, 1.837, 24.299], [7.164, 6.676, 19.112], [2.08, 0.697, 24.716], [3.875, 4.156, 19.151], [5.578, 3.135, 24.683], [2.14, 9.388, 21.119], [2.09, 8.39, 24.662], [3.848, 8.339, 22.711], [0.326, 1.838, 24.298], [9.071, 4.243, 21.077], [3.839, 7.092, 24.298], [5.678, 0.898, 17.011], [9.085, 8.387, 24.676], [5.511, 6.973, 20.932], [2.085, 5.95, 24.722], [2.073, 3.137, 24.665], [5.585, 9.752, 23.194], [0.376, 8.453, 20.594], [9.081, 0.692, 24.724], [3.834, 0.366, 22.904], [5.589, 8.388, 24.674], [7.327, 2.788, 20.594], [3.796, 8.189, 20.473], [5.584, 4.501, 23.207], [1.771, 7.068, 20.131], [3.747, 2.736, 20.592], [2.098, 4.355, 21.04], [5.562, 5.484, 19.546], [5.576, 0.692, 24.722], [3.419, 2.379, 16.184], [5.51, 3.81, 16.978], [7.329, 1.838, 24.306], [5.516, 1.669, 20.833], [9.08, 9.751, 23.197], [4.09, 1.653, 18.782], [9.088, 5.945, 24.728], [3.839, 3.088, 22.718], [9.526, 0.795, 17.295], [3.836, 5.614, 22.914], [0.154, 4.932, 16.697], [9.241, 7.091, 20.536], [5.596, 4.201, 21.107], [7.273, 4.187, 19.177], [9.072, 3.135, 24.682], [7.327, 3.085, 22.721], [2.083, 9.756, 23.191], [8.997, 9.575, 21.046], [0.331, 5.613, 22.913], [5.61, 0.251, 19.297], [1.949, 1.85, 20.363], [0.407, 3.033, 20.626], [7.299, 1.431, 19.099], [0.164, 9.549, 18.966], [9.357, 1.766, 20.405], [2.296, 5.413, 19.159], [3.953, 6.645, 18.975], [0.329, 8.338, 22.713], [7.337, 7.092, 24.305], [8.837, 5.506, 19.384], [7.338, 8.336, 22.716], [4.732, 2.327, 17.199], [1.976, 5.5, 17.118], [2.294, 10.406, 17.408], [7.308, 9.417, 18.986], [1.795, 8.592, 14.596], [7.829, 9.938, 12.669], [9.049, 7.092, 14.379], [10.058, 5.854, 14.978], [0.612, 5.547, 12.268], [3.596, 8.796, 14.087], [9.357, 6.019, 17.569], [8.513, 1.585, 14.914], [8.895, 6.801, 12.621], [9.868, 1.49, 15.781], [9.683, 8.695, 14.731], [6.367, 7.765, 11.758], [3.968, 5.132, 15.419], [4.077, 9.407, 18.957], [4.142, 9.327, 15.557], [6.859, 9.988, 15.132], [4.443, 1.683, 12.851], [0.328, 4.35, 18.956]]}, "structure_after_r2SCAN": {"cell_angstrom": [10.5, 10.5, 30.0], "elements": "O O O O O O Si Si Si O O O Si O Si Si Si Si O O O O O Si O O O Si O O Si O O O Si O O O Si O O Si O O O O O Si Si O Si O O O O O Si O O Si O Si O Si Si Si O O Si O O O O Hf Hf O Hf Hf O O Hf O O O Hf O O O O O O O Hf O Hf O O O O O Hf Hf O O O Hf Hf Hf O Hf O Hf O O O Hf O Hf O O O O O Hf O O O O O Hf O O Hf O Hf O O O Hf O O Hf Hf O V O Ba O O O V O O V O O O V O Ba Ba O O Ba O O", "tags": "1100110000001101000110000111010110110110110000010000101110000101010101111222211212222121212221212122212221121111211212122121111222121111111122121111111111111111111111", "positions_angstrom": [[3.14, 4.208, 12.762], [2.845, 5.674, 10.656], [2.245, 6.961, 6.056], [9.739, 0.756, 5.27], [9.522, 0.701, 10.922], [7.175, 10.153, 10.15], [4.377, 3.445, 6.838], [8.325, 4.834, 6.618], [2.793, 5.748, 6.985], [3.972, 4.904, 6.206], [1.731, 2.239, 8.908], [9.006, 8.667, 5.598], [4.355, 0.206, 12.246], [4.191, 7.941, 10.581], [6.05, 4.673, 8.846], [7.994, 0.406, 11.407], [5.438, 9.182, 6.674], [8.047, 7.608, 6.395], [8.058, 1.578, 7.041], [3.627, 2.764, 10.684], [1.63, 0.993, 11.161], [2.16, 9.079, 7.807], [0.265, 2.458, 6.846], [9.608, 6.411, 8.629], [4.755, 3.789, 8.398], [7.067, 3.899, 9.845], [7.55, 7.168, 14.894], [0.414, 10.426, 11.168], [3.973, 8.956, 5.999], [8.517, 4.344, 11.97], [6.451, 1.424, 6.918], [7.356, 1.916, 11.583], [0.562, 0.478, 14.923], [10.213, 9.863, 7.477], [9.555, 5.603, 11.739], [1.216, 3.564, 11.04], [1.187, 9.284, 5.4], [5.457, 5.925, 9.673], [4.296, 3.164, 12.106], [9.506, 5.06, 7.731], [9.434, 6.052, 10.188], [1.976, 4.834, 11.685], [5.422, 9.258, 8.317], [1.712, 4.614, 7.457], [3.032, 2.526, 6.724], [6.487, 8.022, 6.268], [5.645, 2.652, 6.206], [3.914, 6.618, 9.812], [9.346, 2.083, 6.18], [3.34, 6.514, 8.297], [2.411, 8.58, 6.271], [6.914, 4.845, 7.465], [5.281, 9.713, 13.153], [8.411, 7.38, 8.004], [2.979, 10.063, 12.786], [0.359, 9.625, 12.559], [2.072, 2.34, 10.44], [0.404, 7.352, 8.4], [8.251, 6.157, 5.681], [1.647, 2.975, 7.479], [6.047, 0.08, 6.115], [0.591, 9.528, 14.142], [5.942, 1.275, 8.451], [7.221, 3.497, 11.399], [10.173, 9.781, 5.856], [5.756, 10.456, 9.398], [8.738, 3.546, 5.697], [4.719, 0.21, 10.643], [0.667, 8.96, 8.421], [5.753, 3.923, 12.093], [0.61, 9.39, 9.955], [0.04, 3.125, 16.185], [4.23, 7.323, 13.742], [2.183, 4.978, 23.06], [9.18, 4.972, 23.066], [0.431, 0.837, 22.769], [0.436, 7.562, 24.162], [7.389, 8.581, 20.455], [5.714, 9.95, 20.894], [7.434, 6.087, 22.782], [9.008, 0.602, 19.036], [7.434, 0.838, 22.776], [5.685, 6.418, 24.593], [0.415, 3.558, 22.578], [3.932, 2.309, 24.162], [7.263, 7.15, 18.978], [2.181, 1.169, 24.579], [4.018, 4.642, 18.978], [5.68, 3.606, 24.546], [2.24, 9.839, 20.983], [2.191, 8.862, 24.525], [3.95, 8.811, 22.573], [0.427, 2.31, 24.161], [9.162, 4.707, 20.928], [3.941, 7.564, 24.161], [5.761, 1.035, 16.905], [9.186, 8.859, 24.539], [5.623, 7.442, 20.83], [2.187, 6.422, 24.585], [2.174, 3.608, 24.528], [5.686, 10.224, 23.057], [0.469, 8.958, 20.44], [9.182, 1.164, 24.586], [3.935, 0.838, 22.767], [5.691, 8.86, 24.536], [7.43, 3.266, 20.442], [3.885, 8.661, 20.36], [5.686, 4.973, 23.069], [1.781, 7.56, 19.862], [3.888, 3.226, 20.438], [2.206, 4.853, 20.878], [5.658, 5.978, 19.451], [5.677, 1.163, 24.584], [3.51, 2.508, 15.957], [5.653, 3.934, 16.644], [7.43, 2.31, 24.168], [5.613, 2.134, 20.704], [9.182, 10.223, 23.059], [4.239, 2.131, 18.6], [9.189, 6.416, 24.59], [3.94, 3.559, 22.58], [9.162, 0.817, 16.94], [3.938, 6.086, 22.777], [0.228, 5.077, 16.702], [9.341, 7.579, 20.373], [5.696, 4.664, 20.975], [7.35, 4.661, 19.024], [9.173, 3.607, 24.544], [7.428, 3.557, 22.583], [2.184, 10.228, 23.053], [9.083, 10.06, 20.888], [0.432, 6.084, 22.776], [5.708, 0.684, 19.184], [2.097, 2.334, 20.259], [0.523, 3.467, 20.507], [7.378, 1.9, 18.955], [0.279, 10.099, 18.818], [9.483, 2.24, 20.172], [2.396, 5.863, 19.009], [4.031, 7.12, 18.889], [0.43, 8.809, 22.576], [7.438, 7.564, 24.168], [8.926, 5.981, 19.243], [7.44, 8.808, 22.578], [4.852, 2.503, 16.955], [2.046, 5.751, 16.97], [2.436, 10.644, 17.171], [7.381, 9.858, 18.87], [1.896, 8.716, 14.623], [7.871, 9.956, 12.652], [9.082, 7.103, 14.363], [10.034, 5.797, 14.888], [0.623, 5.571, 12.244], [3.699, 8.88, 14.08], [9.49, 6.364, 17.409], [8.631, 1.83, 14.568], [8.908, 6.834, 12.6], [9.834, 1.636, 15.616], [9.777, 8.689, 14.718], [6.373, 7.786, 11.807], [3.981, 5.247, 15.276], [4.164, 9.868, 18.85], [4.279, 9.36, 15.552], [7.045, 10.067, 15.164], [4.491, 1.746, 12.845], [0.42, 4.727, 18.833]]}, "run_times": ["melt and quench of 2 cells with the learned potential PET-MAD, 64 runs (166 atoms): 2,913 to 5,235 s each on 4 vCPUs (AMD EPYC, Intel Xeon).", "r²SCAN relaxation, 128 runs (166 atoms): 122 to 1,188 s each on 16 vCPUs (AMD EPYC, Intel Xeon).", "HSE06 single point, 4 runs (166 atoms): 581 to 1,053 s each on 16 vCPUs (AMD EPYC)."]}